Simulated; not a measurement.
{"formula": "TeI4", "space_group": "I4_1/amd", "property": "relaxed structure and ground state", "method": {"name": "PBE0", "program": "dft", "in_general": "The crystal is relaxed with density functional theory in a plane-wave PAW code, using PBE0, a hybrid functional with a quarter of exact exchange, with spin. DFT starts from a learned potential's guess (PET-MAD or PET-OMat) where that lies near the starting structure, and from the starting structure too where the guess goes far. A few collinear magnetic orders are tried wherever a moment survives, and the relaxation keeps the starting symmetry unless such an order lowers it. All this is at 0 K, for perfectly ordered crystals, without zero-point energy, spin–orbit coupling, a Hubbard U or long-range dispersion forces. Here r²SCAN relaxes each crystal first and searches its magnetic orders. PBE0 then relaxes it again on a coarser k-mesh, and its energy is corrected to the usual mesh by the change that r²SCAN shows between the two. In HSE06, where we tested it, that leaves an error of about 2 meV per atom in an insulator, and up to 20 in a metal. Where both functionals give a crystal no moments and a gap of over 0.15 eV, and r²SCAN shows that the coarser mesh displaces its structure, that is corrected in the same way.", "caveats": ["Here k is in the reciprocal axes of the conventional cell. PBE0 is meant for wide gaps. In our tests, those that it put under 5 eV were 0.5 eV too wide on average, though ZnO's and AgCl's were a little too narrow.", "Spin–orbit coupling, which is left out, may narrow this gap. In our tests on 207 iodides, pooled over methods from PBE and r²SCAN to hybrids and G₀W₀, it took 0.2 eV off the gap in the median, and up to 0.5."]}, "structure": {"origin_choice": 2, "cell": {"a": 18.292, "c": 12.17}, "sites": [["Te", "16h", 0, 0.1185, 0.2333], ["I", "16h", 0, 0.1308, 0.5013], ["I", "16h", 0, 0.1289, 0.0079], ["I", "32i", 0.1112, 0.0173, 0.244]], "relaxed_in": "PBE0", "starting_structure": "a calculated one from the Materials Project", "before_relaxation": {"space_group": "I4_1/amd", "origin_choice": 2, "cell": {"a": 17.337, "c": 12.095}, "sites": [["Te", "16h", 0, 0.1116, 0.23], ["I", "16h", 0, 0.124, 0.5014], ["I", "16h", 0, 0.1259, 0.0015], ["I", "32i", 0.1201, 0.0045, 0.2399]]}}, "values": {"volume_Å3_per_atom": 50.9, "density_g_per_cm3": 4.14, "formation_energy_eV_per_atom": -0.124, "band_gap_eV": 3.4, "least_direct_gap_eV": 3.41, "magnetic_order": "none"}, "notes_on_the_results": {"notes": ["Relaxed TeI₄: space group I4_1/amd, 40 atoms in the primitive cell, 50.90 Å³ per atom, 4.14 g/cm³", "Neighbours: Te has 6 I (3 at 2.75, 2 at 3.25 and 1 at 3.27 Å). I1 has 3 Te (2 at 3.25 and 1 at 3.27 Å). I2 has 1 Te at 2.75 Å. I3 has 1 Te at 2.75 Å.", "The strongest bonds, judged by their lengths, form separate Te₄I₁₆ groups, and the shortest contact between those is I–I at 4.50 Å.", "Formation energy: −0.124 eV per atom, from trigonal Te (space group P3_121) and solid I₂ (space group Cmce).", "Magnetism: no moments.", "r²SCAN had relaxed the crystal to 45.65 Å³ per atom.", "Band gap (PBE0): 3.40 eV, indirect, from a point near k = (0, 0, 0.67) to a point near k = (0, 0, 0.53). At their nearest, the two edges' k-points lie 0.07 Å⁻¹ apart. The least direct gap is 3.41 eV, at a point near k = (0, 0, 0.53). Spin–orbit coupling, which is left out, may narrow this gap. In our tests on 207 iodides, pooled over methods from PBE and r²SCAN to hybrids and G₀W₀, it took 0.2 eV off the gap in the median, and up to 0.5. On this structure r²SCAN's gap is 2.24 eV, from the zone-boundary point k = (0.5, 0, 0.5) to a point near k = (0, 0, 0.53), and its least direct gap is 2.26 eV. Here k is in the reciprocal axes of the conventional cell. PBE0 is meant for wide gaps. In our tests, those that it put under 5 eV were 0.5 eV too wide on average, though ZnO's and AgCl's were a little too narrow."]}, "run_times": {"this_calculation": ["The learned potential PET-MAD, first guess at the structure, which DFT may not use (40 atoms): 12 s on 4 vCPUs (AMD EPYC).", "r²SCAN single point, 2 runs (40 atoms): 20 s (3×3×3 k-mesh) and 30 s (2×2×2 k-mesh, spin-polarised) on 16 vCPUs (AMD EPYC).", "r²SCAN single point (40 atoms, 3 k-points): 20 s on 4 vCPUs (AMD EPYC).", "r²SCAN relaxation, 2 runs (40 atoms): 32 s (2×2×2 k-mesh, 6 steps) and 32 s (3×3×3 k-mesh, 2 steps) on 16 vCPUs (AMD EPYC).", "PBE0 relaxation (40 atoms, 3 k-points, 8 steps): 2.9 min on 32 vCPUs (AMD EPYC).", "r²SCAN single point with band energies, 4 runs (40 atoms, 2×2×2 k-mesh): from 31 s (bands at 15 k-points) to 82 s (bands at 30 k-points) on 16 vCPUs, summing to 3.6 min.", "PBE0 single point with band energies (40 atoms, 3 k-points, bands at 2 k-points): 2.8 min on 32 vCPUs (AMD EPYC).", "Together these used 4.5 vCPU-hours."]}}